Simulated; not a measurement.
{"material": "amorphous Si₀.₇Lu₀.₃O₁.₈₅ on 4H-SiC", "family": "amorphous insulators on GaN and silicon carbide", "design": {"channel": "4H-SiC", "host": "Si", "guest": "Lu", "share": 0.3, "nitrogen": 0}, "what": "one periodic stack of amorphous Si₀.₇Lu₀.₃O₁.₈₅ and 4H-SiC(0001), with two interfaces", "formula": "Lu10C120H24O75Si144", "method": "Quenched from the melt with the learned potential PET-MAD, and partly relaxed in r²SCAN with the channel's inner planes held. The barriers use this stack's line-up, HSE06 edges for the channel, and dielectric-dependent PBE0 edges for the vibrating glass. The channel is two mirrored halves, whose backs are capped with hydrogen and face each other across a gap.", "check_against_measurements": {"summary": "Barriers for holes were compared with 18 photoemission values from three groups, mostly of simple oxides on GaN. A change of insulator within one group's values was 0.63 eV off, against 1.03 eV for predicting no change, but among the metal oxides alone it was hardly better than predicting no change. Barriers for electrons failed the same check (1.6 eV off, no better than no change), and oxynitrides, the interface's own dipole and the other properties are unchecked.", "properties": {"barrier for holes": {"bar": "missed, with an error in a change of 0.63 eV, where 0.5 was allowed and predicting no change gives 1.03", "least_change_taken_as_resolved": "0.65 eV"}}, "failed": {"barrier for electrons": "an error in a change of 1.63 eV, against a bar of 0.50 and 1.60 for predicting no change"}}, "known_limit": "Against 12 measured cases on GaN and SiC, ten of this method's conduction edges were within about 0.8 eV, as often high as low. MgO's was about 3 eV too low, and that of an oxide of Al and Ti 1.5 eV too high. So a change in the barrier for electrons between insulators was no better than predicting none.", "caveats": ["By our own rule, a cell is partly crystallised if its cations' strongest Bragg peak is over half a perfect crystal's. Glassy ones have 0.15 to 0.4 of it, and some lie between.", "The hybrid's gaps of these glasses can miss those of real films by about 2 eV either way. Silica's is 9.9 eV against a measured 8.9 (Afanas'ev and Stesmans, 2000), and MgO's barriers on GaN are 2.3 eV for holes and 0.1 for electrons, against a measured 1.2 and 2.8 (Supardan and colleagues, 2019)."], "against_photoemission": "This very pair wasn't compared. In the check's SiO₂ on 4H-SiC, the insulator's conduction edge over the channel's valence edge is 0.13 eV above one group's measured value, and the barrier for holes is 0.88 eV above one group's measured value. This design may miss by another amount.", "quench_ps": 13.8, "partly_crystallised": false, "strongest_bragg_peak_of_the_cations": 0.259, "barriers_ev": {"electrons": 1.814, "holes": 2.984}, "r2scan_gap_at_one_k_point_ev": 2.979, "largest_force_left_ev_angstrom": 0.114, "structure_from_learned_potential": {"lattice_angstrom": [[9.228, 5.328, 0.0], [-9.228, 5.328, 0.0], [0.0, 0.0, 44.852]], "sites_fractional": [["Si", 0.9998, 0.5044, 0.6116], ["Si", 0.1697, 0.8362, 0.6085], ["Si", 0.9922, 0.991, 0.6115], ["Si", 0.1624, 0.3281, 0.6147], ["Si", 0.3312, 0.6661, 0.6084], ["Si", 0.3295, 0.1628, 0.6102], ["Si", 0.4976, 0.5029, 0.6099], ["Si", 0.6624, 0.8337, 0.6105], ["Si", 0.4984, 0.0022, 0.6101], ["Si", 0.6669, 0.3339, 0.6126], ["Si", 0.8317, 0.6701, 0.6122], ["Si", 0.832, 0.1655, 0.6111], ["C", 0.1654, 0.6668, 0.5964], ["C", 0.3344, 0.002, 0.5948], ["C", 0.1613, 0.1624, 0.5984], ["C", 0.3285, 0.4957, 0.597], ["C", 0.4984, 0.8354, 0.5962], ["C", 0.4985, 0.3343, 0.5985], ["C", 0.6651, 0.6679, 0.5968], ["C", 0.8302, 0.9978, 0.5971], ["C", 0.6658, 0.1681, 0.5972], ["C", 0.8315, 0.5019, 0.5982], ["C", 0.999, 0.8306, 0.5965], ["C", 0.0003, 0.3356, 0.5986], ["Si", 0.166, 0.6662, 0.5543], ["Si", 0.3336, 0.0005, 0.5538], ["Si", 0.1653, 0.1659, 0.5556], ["Si", 0.3319, 0.4983, 0.5549], ["Si", 0.5002, 0.8342, 0.5544], ["Si", 0.4999, 0.3336, 0.5553], ["Si", 0.6666, 0.667, 0.5547], ["Si", 0.8327, 0.9994, 0.5549], ["Si", 0.6665, 0.1672, 0.5551], ["Si", 0.8329, 0.5003, 0.5554], ["Si", 0.9996, 0.8328, 0.5547], ["Si", 0.0005, 0.334, 0.5557], ["C", 0.1667, 0.5, 0.5409], ["C", 0.3333, 0.8333, 0.5409], ["C", 0.1667, 1.0, 0.5409], ["C", 0.3333, 0.3333, 0.5409], ["C", 0.5, 0.6667, 0.5409], ["C", 0.5, 0.1667, 0.5409], ["C", 0.6667, 0.5, 0.5409], ["C", 0.8333, 0.8333, 0.5409], ["C", 0.6667, 1.0, 0.5409], ["C", 0.8333, 0.3333, 0.5409], ["C", 0.0, 0.6667, 0.5409], ["C", 0.0, 0.1667, 0.5409], ["Si", 0.1667, 0.5, 0.4987], ["Si", 0.3333, 0.8333, 0.4987], ["Si", 0.1667, 1.0, 0.4987], ["Si", 0.3333, 0.3333, 0.4987], ["Si", 0.5, 0.6667, 0.4987], ["Si", 0.5, 0.1667, 0.4987], ["Si", 0.6667, 0.5, 0.4987], ["Si", 0.8333, 0.8333, 0.4987], ["Si", 0.6667, 1.0, 0.4987], ["Si", 0.8333, 0.3333, 0.4987], ["Si", 0.0, 0.6667, 0.4987], ["Si", 0.0, 0.1667, 0.4987], ["C", 0.1667, 0.6667, 0.4847], ["C", 0.3333, 0.0, 0.4847], ["C", 0.1667, 0.1667, 0.4847], ["C", 0.3333, 0.5, 0.4847], ["C", 0.5, 0.8333, 0.4847], ["C", 0.5, 0.3333, 0.4847], ["C", 0.6667, 0.6667, 0.4847], ["C", 0.8333, 0.0, 0.4847], ["C", 0.6667, 0.1667, 0.4847], ["C", 0.8333, 0.5, 0.4847], ["C", 0.0, 0.8333, 0.4847], ["C", 0.0, 0.3333, 0.4847], ["Si", 0.1667, 0.6667, 0.4426], ["Si", 0.3333, 0.0, 0.4426], ["Si", 0.1667, 0.1667, 0.4426], ["Si", 0.3333, 0.5, 0.4426], ["Si", 0.5, 0.8333, 0.4426], ["Si", 0.5, 0.3333, 0.4426], ["Si", 0.6667, 0.6667, 0.4426], ["Si", 0.8333, 0.0, 0.4426], ["Si", 0.6667, 0.1667, 0.4426], ["Si", 0.8333, 0.5, 0.4426], ["Si", 0.0, 0.8333, 0.4426], ["Si", 0.0, 0.3333, 0.4426], ["C", 1.0, 0.5, 0.4287], ["C", 0.1667, 0.8333, 0.4287], ["C", 0.0, 0.0, 0.4287], ["C", 0.1667, 0.3333, 0.4287], ["C", 0.3333, 0.6667, 0.4287], ["C", 0.3333, 0.1667, 0.4287], ["C", 0.5, 0.5, 0.4287], ["C", 0.6667, 0.8333, 0.4287], ["C", 0.5, 1.0, 0.4287], ["C", 0.6667, 0.3333, 0.4287], ["C", 0.8333, 0.6667, 0.4287], ["C", 0.8333, 0.1667, 0.4287], ["Si", 1.0, 0.5, 0.3864], ["Si", 0.1667, 0.8333, 0.3864], ["Si", 0.0, 0.0, 0.3864], ["Si", 0.1667, 0.3333, 0.3864], ["Si", 0.3333, 0.6667, 0.3864], ["Si", 0.3333, 0.1667, 0.3864], ["Si", 0.5, 0.5, 0.3864], ["Si", 0.6667, 0.8333, 0.3864], ["Si", 0.5, 1.0, 0.3864], ["Si", 0.6667, 0.3333, 0.3864], ["Si", 0.8333, 0.6667, 0.3864], ["Si", 0.8333, 0.1667, 0.3864], ["C", 0.1667, 0.6667, 0.3724], ["C", 0.3333, 0.0, 0.3724], ["C", 0.1667, 0.1667, 0.3724], ["C", 0.3333, 0.5, 0.3724], ["C", 0.5, 0.8333, 0.3724], ["C", 0.5, 0.3333, 0.3724], ["C", 0.6667, 0.6667, 0.3724], ["C", 0.8333, 0.0, 0.3724], ["C", 0.6667, 0.1667, 0.3724], ["C", 0.8333, 0.5, 0.3724], ["C", 0.0, 0.8333, 0.3724], ["C", 0.0, 0.3333, 0.3724], ["H", 0.1667, 0.6667, 0.3485], ["H", 0.3333, 0.0, 0.3485], ["H", 0.1667, 0.1667, 0.3485], ["H", 0.3333, 0.5, 0.3485], ["H", 0.5, 0.8333, 0.3485], ["H", 0.5, 0.3333, 0.3485], ["H", 0.6667, 0.6667, 0.3485], ["H", 0.8333, 0.0, 0.3485], ["H", 0.6667, 0.1667, 0.3485], ["H", 0.8333, 0.5, 0.3485], ["H", 0.0, 0.8333, 0.3485], ["H", 0.0, 0.3333, 0.3485], ["Si", 0.9955, 0.5027, 0.0034], ["Si", 0.1533, 0.8257, 0.9969], ["Si", 0.0015, 0.0033, 0.9965], ["Si", 0.1671, 0.3409, 0.0017], ["Si", 0.3382, 0.6775, 0.9999], ["Si", 0.3361, 0.1667, 0.9967], ["Si", 0.4925, 0.5012, 0.9988], ["Si", 0.6661, 0.8386, 0.0003], ["Si", 0.5008, 0.0031, 0.0003], ["Si", 0.6681, 0.3411, 0.0012], ["Si", 0.8288, 0.6707, 0.0031], ["Si", 0.8355, 0.1722, 0.0002], ["C", 0.1675, 0.6702, 0.0134], ["C", 0.3272, 0.9966, 0.0111], ["C", 0.1694, 0.1704, 0.0118], ["C", 0.3337, 0.5078, 0.0145], ["C", 0.5018, 0.8392, 0.0154], ["C", 0.4966, 0.3353, 0.0129], ["C", 0.6598, 0.6677, 0.0135], ["C", 0.8355, 0.0036, 0.0129], ["C", 0.6665, 0.1712, 0.0137], ["C", 0.8303, 0.5041, 0.0168], ["C", 0.9989, 0.8377, 0.014], ["C", 0.9994, 0.3367, 0.0151], ["Si", 0.1675, 0.6682, 0.056], ["Si", 0.3312, 0.9988, 0.055], ["Si", 0.1674, 0.1666, 0.0551], ["Si", 0.3339, 0.5018, 0.0563], ["Si", 0.5003, 0.8342, 0.0566], ["Si", 0.4986, 0.3335, 0.0556], ["Si", 0.6647, 0.6665, 0.0561], ["Si", 0.8341, 0.0005, 0.0555], ["Si", 0.6667, 0.1672, 0.0561], ["Si", 0.8325, 0.5004, 0.0575], ["Si", 0.0008, 0.8349, 0.0559], ["Si", 0.9998, 0.3335, 0.0568], ["C", 0.1667, 0.5, 0.0701], ["C", 0.3333, 0.8333, 0.0701], ["C", 0.1667, 1.0, 0.0701], ["C", 0.3333, 0.3333, 0.0701], ["C", 0.5, 0.6667, 0.0701], ["C", 0.5, 0.1667, 0.0701], ["C", 0.6667, 0.5, 0.0701], ["C", 0.8333, 0.8333, 0.0701], ["C", 0.6667, 1.0, 0.0701], ["C", 0.8333, 0.3333, 0.0701], ["C", 0.0, 0.6667, 0.0701], ["C", 0.0, 0.1667, 0.0701], ["Si", 0.1667, 0.5, 0.1123], ["Si", 0.3333, 0.8333, 0.1123], ["Si", 0.1667, 1.0, 0.1123], ["Si", 0.3333, 0.3333, 0.1123], ["Si", 0.5, 0.6667, 0.1123], ["Si", 0.5, 0.1667, 0.1123], ["Si", 0.6667, 0.5, 0.1123], ["Si", 0.8333, 0.8333, 0.1123], ["Si", 0.6667, 1.0, 0.1123], ["Si", 0.8333, 0.3333, 0.1123], ["Si", 0.0, 0.6667, 0.1123], ["Si", 0.0, 0.1667, 0.1123], ["C", 0.1667, 0.6667, 0.1263], ["C", 0.3333, 0.0, 0.1263], ["C", 0.1667, 0.1667, 0.1263], ["C", 0.3333, 0.5, 0.1263], ["C", 0.5, 0.8333, 0.1263], ["C", 0.5, 0.3333, 0.1263], ["C", 0.6667, 0.6667, 0.1263], ["C", 0.8333, 0.0, 0.1263], ["C", 0.6667, 0.1667, 0.1263], ["C", 0.8333, 0.5, 0.1263], ["C", 0.0, 0.8333, 0.1263], ["C", 0.0, 0.3333, 0.1263], ["Si", 0.1667, 0.6667, 0.1684], ["Si", 0.3333, 0.0, 0.1684], ["Si", 0.1667, 0.1667, 0.1684], ["Si", 0.3333, 0.5, 0.1684], ["Si", 0.5, 0.8333, 0.1684], ["Si", 0.5, 0.3333, 0.1684], ["Si", 0.6667, 0.6667, 0.1684], ["Si", 0.8333, 0.0, 0.1684], ["Si", 0.6667, 0.1667, 0.1684], ["Si", 0.8333, 0.5, 0.1684], ["Si", 0.0, 0.8333, 0.1684], ["Si", 0.0, 0.3333, 0.1684], ["C", 1.0, 0.5, 0.1823], ["C", 0.1667, 0.8333, 0.1823], ["C", 0.0, 0.0, 0.1823], ["C", 0.1667, 0.3333, 0.1823], ["C", 0.3333, 0.6667, 0.1823], ["C", 0.3333, 0.1667, 0.1823], ["C", 0.5, 0.5, 0.1823], ["C", 0.6667, 0.8333, 0.1823], ["C", 0.5, 1.0, 0.1823], ["C", 0.6667, 0.3333, 0.1823], ["C", 0.8333, 0.6667, 0.1823], ["C", 0.8333, 0.1667, 0.1823], ["Si", 1.0, 0.5, 0.2245], ["Si", 0.1667, 0.8333, 0.2245], ["Si", 0.0, 0.0, 0.2245], ["Si", 0.1667, 0.3333, 0.2245], ["Si", 0.3333, 0.6667, 0.2245], ["Si", 0.3333, 0.1667, 0.2245], ["Si", 0.5, 0.5, 0.2245], ["Si", 0.6667, 0.8333, 0.2245], ["Si", 0.5, 1.0, 0.2245], ["Si", 0.6667, 0.3333, 0.2245], ["Si", 0.8333, 0.6667, 0.2245], ["Si", 0.8333, 0.1667, 0.2245], ["C", 0.1667, 0.6667, 0.2386], ["C", 0.3333, 0.0, 0.2386], ["C", 0.1667, 0.1667, 0.2386], ["C", 0.3333, 0.5, 0.2386], ["C", 0.5, 0.8333, 0.2386], ["C", 0.5, 0.3333, 0.2386], ["C", 0.6667, 0.6667, 0.2386], ["C", 0.8333, 0.0, 0.2386], ["C", 0.6667, 0.1667, 0.2386], ["C", 0.8333, 0.5, 0.2386], ["C", 0.0, 0.8333, 0.2386], ["C", 0.0, 0.3333, 0.2386], ["H", 0.1667, 0.6667, 0.2625], ["H", 0.3333, 0.0, 0.2625], ["H", 0.1667, 0.1667, 0.2625], ["H", 0.3333, 0.5, 0.2625], ["H", 0.5, 0.8333, 0.2625], ["H", 0.5, 0.3333, 0.2625], ["H", 0.6667, 0.6667, 0.2625], ["H", 0.8333, 0.0, 0.2625], ["H", 0.6667, 0.1667, 0.2625], ["H", 0.8333, 0.5, 0.2625], ["H", 0.0, 0.8333, 0.2625], ["H", 0.0, 0.3333, 0.2625], ["O", 0.9716, 0.5126, 0.9681], ["O", 0.0265, 0.9772, 0.6974], ["O", 0.6501, 0.8414, 0.9637], ["O", 0.9833, 0.9806, 0.8696], ["O", 0.1968, 0.1289, 0.8062], ["O", 0.325, 0.4849, 0.7968], ["O", 0.3674, 0.7085, 0.963], ["Si", 0.2636, 0.4667, 0.8298], ["Lu", 0.4096, 0.1455, 0.7301], ["O", 0.6696, 0.3366, 0.649], ["Si", 0.8449, 0.8053, 0.7903], ["Si", 0.8942, 0.1979, 0.751], ["Si", 0.2675, 0.7317, 0.862], ["O", 0.0117, 0.0033, 0.9607], ["O", 0.9055, 0.1465, 0.8409], ["O", 0.8225, 0.8923, 0.8174], ["O", 0.8689, 0.6775, 0.8029], ["O", 0.3653, 0.2796, 0.6995], ["O", 0.0791, 0.4154, 0.8194], ["O", 0.4475, 0.6502, 0.6944], ["O", 0.1849, 0.6446, 0.6948], ["Si", 0.3178, 0.799, 0.7659], ["O", 0.7425, 0.0731, 0.7646], ["Si", 0.4869, 0.6718, 0.6596], ["O", 0.4612, 0.4911, 0.9618], ["O", 0.1846, 0.6596, 0.8937], ["O", 0.0352, 0.2017, 0.7685], ["Si", 0.3779, 0.2068, 0.9245], ["Si", 0.6044, 0.0719, 0.7811], ["O", 0.2798, 0.9113, 0.7509], ["Si", 0.9191, 0.8309, 0.6744], ["O", 0.6974, 0.9059, 0.8665], ["O", 0.8952, 0.6638, 0.7407], ["O", 0.8518, 0.1891, 0.9646], ["O", 0.7533, 0.2639, 0.9198], ["O", 0.1624, 0.315, 0.6507], ["O", 0.2984, 0.5211, 0.9154], ["Si", 0.8892, 0.2476, 0.9306], ["O", 0.6327, 0.813, 0.6474], ["Lu", 0.7674, 0.4169, 0.7408], ["Lu", 0.299, 0.1718, 0.8486], ["O", 0.1954, 0.8534, 0.6446], ["O", 0.9654, 0.957, 0.647], ["O", 0.9001, 0.4649, 0.7002], ["O", 0.3078, 0.6171, 0.8467], ["O", 0.6451, 0.1174, 0.8732], ["O", 0.6433, 0.1141, 0.8154], ["O", 0.3579, 0.1588, 0.96], ["Si", 0.3305, 0.9951, 0.6606], ["O", 0.422, 0.8761, 0.8649], ["O", 0.2036, 0.1217, 0.7447], ["Si", 0.6477, 0.2088, 0.844], ["O", 0.6732, 0.3579, 0.9655], ["O", 0.0071, 0.5269, 0.6481], ["O", 0.922, 0.3602, 0.761], ["Si", 0.753, 0.6797, 0.732], ["O", 0.9048, 0.1908, 0.7151], ["Lu", 0.0881, 0.8731, 0.7291], ["Si", 0.3104, 0.4287, 0.9426], ["O", 0.3306, 0.1395, 0.6467], ["O", 0.8443, 0.5418, 0.9228], ["O", 0.3155, 0.9856, 0.6957], ["O", 0.0274, 0.4106, 0.9274], ["Si", 0.7051, 0.3767, 0.9302], ["O", 0.2854, 0.0922, 0.8984], ["O", 0.5445, 0.8873, 0.9144], ["Si", 0.1153, 0.1018, 0.7754], ["O", 0.4997, 0.5281, 0.6479], ["O", 0.6308, 0.511, 0.7268], ["O", 0.2746, 0.2821, 0.9241], ["O", 0.3377, 0.687, 0.7431], ["O", 0.8268, 0.1575, 0.6465], ["Si", 0.144, 0.4962, 0.9023], ["O", 0.5218, 0.2469, 0.8435], ["O", 0.0606, 0.3906, 0.874], ["O", 0.4799, 0.004, 0.6471], ["Lu", 0.1671, 0.4629, 0.7679], ["O", 0.8294, 0.6692, 0.9669], ["Si", 0.2932, 0.6011, 0.711], ["O", 0.992, 0.9277, 0.7718], ["Lu", 0.7819, 0.248, 0.6816], ["O", 0.9167, 0.139, 0.9115], ["O", 0.0123, 0.7434, 0.6863], ["O", 0.1057, 0.7826, 0.9602], ["Lu", 0.006, 0.6064, 0.816], ["O", 0.7774, 0.7594, 0.6994], ["Si", 0.8557, 0.9774, 0.8498], ["Si", 0.9601, 0.313, 0.8457], ["O", 0.5095, 0.9913, 0.9639], ["O", 0.6217, 0.2654, 0.7076], ["Lu", 0.1441, 0.2184, 0.694], ["O", 0.7266, 0.7505, 0.7623], ["O", 0.8273, 0.686, 0.6484], ["O", 0.346, 0.6663, 0.6447], ["O", 0.1743, 0.67, 0.7832], ["Lu", 0.5654, 0.4114, 0.6825], ["Si", 0.5811, 0.9466, 0.8801], ["Si", 0.9467, 0.6337, 0.9517], ["O", 0.1767, 0.3665, 0.9658], ["Lu", 0.0533, 0.0583, 0.9149], ["O", 0.4725, 0.9023, 0.7816], ["Si", 0.0256, 0.5984, 0.6811], ["Si", 0.5157, 0.854, 0.9493], ["O", 0.8267, 0.3509, 0.8421], ["O", 0.5778, 0.1921, 0.7643], ["O", 0.1534, 0.7565, 0.8433], ["O", 0.5452, 0.3233, 0.9157], ["O", 0.2768, 0.352, 0.8502], ["O", 0.2089, 0.4326, 0.7208]]}, "structure_after_r2scan": {"lattice_angstrom": [[9.228, 5.328, 0.0], [-9.228, 5.328, 0.0], [0.0, 0.0, 44.852]], "sites_fractional": [["Si", 0.0017, 0.5016, 0.6117], ["Si", 0.1706, 0.8342, 0.6086], ["Si", 0.9948, 0.9899, 0.6123], ["Si", 0.1651, 0.3269, 0.6141], ["Si", 0.3333, 0.664, 0.6086], ["Si", 0.3311, 0.1606, 0.6105], ["Si", 0.4998, 0.4995, 0.6097], ["Si", 0.6639, 0.8306, 0.6106], ["Si", 0.5001, 0.9998, 0.6099], ["Si", 0.6693, 0.3315, 0.6129], ["Si", 0.8346, 0.6692, 0.6121], ["Si", 0.8339, 0.1627, 0.6111], ["C", 0.167, 0.6649, 0.5967], ["C", 0.3354, 0.0001, 0.5949], ["C", 0.1632, 0.1607, 0.5985], ["C", 0.3309, 0.4945, 0.5969], ["C", 0.4999, 0.8334, 0.5962], ["C", 0.5001, 0.3314, 0.5987], ["C", 0.6671, 0.6655, 0.5968], ["C", 0.8321, 0.9952, 0.5974], ["C", 0.6678, 0.166, 0.5973], ["C", 0.8336, 0.5003, 0.5985], ["C", 0.0009, 0.8302, 0.5966], ["C", 0.0016, 0.3334, 0.5985], ["Si", 0.1663, 0.6659, 0.5545], ["Si", 0.3337, 0.0003, 0.5539], ["Si", 0.1654, 0.1653, 0.5557], ["Si", 0.3322, 0.4981, 0.5549], ["Si", 0.5004, 0.8339, 0.5544], ["Si", 0.5001, 0.3329, 0.5553], ["Si", 0.6671, 0.6667, 0.5548], ["Si", 0.833, 0.9988, 0.5551], ["Si", 0.6669, 0.1669, 0.5551], ["Si", 0.8333, 0.5, 0.5556], ["Si", 0.9999, 0.8328, 0.5548], ["Si", 0.0007, 0.3336, 0.5557], ["C", 0.1667, 0.5, 0.5409], ["C", 0.3333, 0.8333, 0.5409], ["C", 0.1667, 1.0, 0.5409], ["C", 0.3333, 0.3333, 0.5409], ["C", 0.5, 0.6667, 0.5409], ["C", 0.5, 0.1667, 0.5409], ["C", 0.6667, 0.5, 0.5409], ["C", 0.8333, 0.8333, 0.5409], ["C", 0.6667, 1.0, 0.5409], ["C", 0.8333, 0.3333, 0.5409], ["C", 0.0, 0.6667, 0.5409], ["C", 0.0, 0.1667, 0.5409], ["Si", 0.1667, 0.5, 0.4987], ["Si", 0.3333, 0.8333, 0.4987], ["Si", 0.1667, 1.0, 0.4987], ["Si", 0.3333, 0.3333, 0.4987], ["Si", 0.5, 0.6667, 0.4987], ["Si", 0.5, 0.1667, 0.4987], ["Si", 0.6667, 0.5, 0.4987], ["Si", 0.8333, 0.8333, 0.4987], ["Si", 0.6667, 1.0, 0.4987], ["Si", 0.8333, 0.3333, 0.4987], ["Si", 0.0, 0.6667, 0.4987], ["Si", 0.0, 0.1667, 0.4987], ["C", 0.1667, 0.6667, 0.4847], ["C", 0.3333, 0.0, 0.4847], ["C", 0.1667, 0.1667, 0.4847], ["C", 0.3333, 0.5, 0.4847], ["C", 0.5, 0.8333, 0.4847], ["C", 0.5, 0.3333, 0.4847], ["C", 0.6667, 0.6667, 0.4847], ["C", 0.8333, 0.0, 0.4847], ["C", 0.6667, 0.1667, 0.4847], ["C", 0.8333, 0.5, 0.4847], ["C", 0.0, 0.8333, 0.4847], ["C", 0.0, 0.3333, 0.4847], ["Si", 0.1667, 0.6667, 0.4426], ["Si", 0.3333, 0.0, 0.4426], ["Si", 0.1667, 0.1667, 0.4426], ["Si", 0.3333, 0.5, 0.4426], ["Si", 0.5, 0.8333, 0.4426], ["Si", 0.5, 0.3333, 0.4426], ["Si", 0.6667, 0.6667, 0.4426], ["Si", 0.8333, 0.0, 0.4426], ["Si", 0.6667, 0.1667, 0.4426], ["Si", 0.8333, 0.5, 0.4426], ["Si", 0.0, 0.8333, 0.4426], ["Si", 0.0, 0.3333, 0.4426], ["C", 1.0, 0.5, 0.4287], ["C", 0.1667, 0.8333, 0.4287], ["C", 0.0, 0.0, 0.4287], ["C", 0.1667, 0.3333, 0.4287], ["C", 0.3333, 0.6667, 0.4287], ["C", 0.3333, 0.1667, 0.4287], ["C", 0.5, 0.5, 0.4287], ["C", 0.6667, 0.8333, 0.4287], ["C", 0.5, 1.0, 0.4287], ["C", 0.6667, 0.3333, 0.4287], ["C", 0.8333, 0.6667, 0.4287], ["C", 0.8333, 0.1667, 0.4287], ["Si", 1.0, 0.5, 0.3864], ["Si", 0.1667, 0.8333, 0.3864], ["Si", 0.0, 0.0, 0.3864], ["Si", 0.1667, 0.3333, 0.3864], ["Si", 0.3333, 0.6667, 0.3864], ["Si", 0.3333, 0.1667, 0.3864], ["Si", 0.5, 0.5, 0.3864], ["Si", 0.6667, 0.8333, 0.3864], ["Si", 0.5, 1.0, 0.3864], ["Si", 0.6667, 0.3333, 0.3864], ["Si", 0.8333, 0.6667, 0.3864], ["Si", 0.8333, 0.1667, 0.3864], ["C", 0.1667, 0.6667, 0.3724], ["C", 0.3333, 0.0, 0.3724], ["C", 0.1667, 0.1667, 0.3724], ["C", 0.3333, 0.5, 0.3724], ["C", 0.5, 0.8333, 0.3724], ["C", 0.5, 0.3333, 0.3724], ["C", 0.6667, 0.6667, 0.3724], ["C", 0.8333, 0.0, 0.3724], ["C", 0.6667, 0.1667, 0.3724], ["C", 0.8333, 0.5, 0.3724], ["C", 0.0, 0.8333, 0.3724], ["C", 0.0, 0.3333, 0.3724], ["H", 0.1667, 0.6667, 0.3485], ["H", 0.3333, 0.0, 0.3485], ["H", 0.1667, 0.1667, 0.3485], ["H", 0.3333, 0.5, 0.3485], ["H", 0.5, 0.8333, 0.3485], ["H", 0.5, 0.3333, 0.3485], ["H", 0.6667, 0.6667, 0.3485], ["H", 0.8333, 0.0, 0.3485], ["H", 0.6667, 0.1667, 0.3485], ["H", 0.8333, 0.5, 0.3485], ["H", 0.0, 0.8333, 0.3485], ["H", 0.0, 0.3333, 0.3485], ["Si", 0.9965, 0.5004, 0.003], ["Si", 0.1537, 0.8237, 0.997], ["Si", 0.0018, 0.0013, 0.9972], ["Si", 0.1671, 0.3384, 0.0017], ["Si", 0.3378, 0.6741, 0.0002], ["Si", 0.337, 0.1648, 0.997], ["Si", 0.4932, 0.4985, 0.9993], ["Si", 0.6665, 0.8362, 0.0006], ["Si", 0.501, 0.0003, 1.0], ["Si", 0.6688, 0.3386, 0.001], ["Si", 0.8293, 0.6683, 0.0029], ["Si", 0.8355, 0.1701, 0.0001], ["C", 0.1676, 0.6681, 0.0135], ["C", 0.3279, 0.9947, 0.0111], ["C", 0.1701, 0.1689, 0.012], ["C", 0.3337, 0.5051, 0.0146], ["C", 0.5017, 0.8369, 0.0154], ["C", 0.498, 0.3333, 0.0129], ["C", 0.6608, 0.6657, 0.0135], ["C", 0.8354, 0.002, 0.013], ["C", 0.6665, 0.1689, 0.0135], ["C", 0.8312, 0.5019, 0.0165], ["C", 0.9989, 0.8356, 0.0141], ["C", 0.9995, 0.3346, 0.015], ["Si", 0.1674, 0.6677, 0.0559], ["Si", 0.3312, 0.9982, 0.0549], ["Si", 0.1676, 0.1665, 0.0551], ["Si", 0.3338, 0.5014, 0.0563], ["Si", 0.5003, 0.8339, 0.0566], ["Si", 0.499, 0.3331, 0.0556], ["Si", 0.6649, 0.666, 0.0561], ["Si", 0.834, 0.0002, 0.0555], ["Si", 0.6666, 0.1667, 0.0559], ["Si", 0.8326, 0.5, 0.0573], ["Si", 0.0007, 0.8344, 0.0559], ["Si", 0.9998, 0.3333, 0.0566], ["C", 0.1667, 0.5, 0.0701], ["C", 0.3333, 0.8333, 0.0701], ["C", 0.1667, 1.0, 0.0701], ["C", 0.3333, 0.3333, 0.0701], ["C", 0.5, 0.6667, 0.0701], ["C", 0.5, 0.1667, 0.0701], ["C", 0.6667, 0.5, 0.0701], ["C", 0.8333, 0.8333, 0.0701], ["C", 0.6667, 1.0, 0.0701], ["C", 0.8333, 0.3333, 0.0701], ["C", 0.0, 0.6667, 0.0701], ["C", 0.0, 0.1667, 0.0701], ["Si", 0.1667, 0.5, 0.1123], ["Si", 0.3333, 0.8333, 0.1123], ["Si", 0.1667, 1.0, 0.1123], ["Si", 0.3333, 0.3333, 0.1123], ["Si", 0.5, 0.6667, 0.1123], ["Si", 0.5, 0.1667, 0.1123], ["Si", 0.6667, 0.5, 0.1123], ["Si", 0.8333, 0.8333, 0.1123], ["Si", 0.6667, 1.0, 0.1123], ["Si", 0.8333, 0.3333, 0.1123], ["Si", 0.0, 0.6667, 0.1123], ["Si", 0.0, 0.1667, 0.1123], ["C", 0.1667, 0.6667, 0.1263], ["C", 0.3333, 0.0, 0.1263], ["C", 0.1667, 0.1667, 0.1263], ["C", 0.3333, 0.5, 0.1263], ["C", 0.5, 0.8333, 0.1263], ["C", 0.5, 0.3333, 0.1263], ["C", 0.6667, 0.6667, 0.1263], ["C", 0.8333, 0.0, 0.1263], ["C", 0.6667, 0.1667, 0.1263], ["C", 0.8333, 0.5, 0.1263], ["C", 0.0, 0.8333, 0.1263], ["C", 0.0, 0.3333, 0.1263], ["Si", 0.1667, 0.6667, 0.1684], ["Si", 0.3333, 0.0, 0.1684], ["Si", 0.1667, 0.1667, 0.1684], ["Si", 0.3333, 0.5, 0.1684], ["Si", 0.5, 0.8333, 0.1684], ["Si", 0.5, 0.3333, 0.1684], ["Si", 0.6667, 0.6667, 0.1684], ["Si", 0.8333, 0.0, 0.1684], ["Si", 0.6667, 0.1667, 0.1684], ["Si", 0.8333, 0.5, 0.1684], ["Si", 0.0, 0.8333, 0.1684], ["Si", 0.0, 0.3333, 0.1684], ["C", 1.0, 0.5, 0.1823], ["C", 0.1667, 0.8333, 0.1823], ["C", 0.0, 0.0, 0.1823], ["C", 0.1667, 0.3333, 0.1823], ["C", 0.3333, 0.6667, 0.1823], ["C", 0.3333, 0.1667, 0.1823], ["C", 0.5, 0.5, 0.1823], ["C", 0.6667, 0.8333, 0.1823], ["C", 0.5, 1.0, 0.1823], ["C", 0.6667, 0.3333, 0.1823], ["C", 0.8333, 0.6667, 0.1823], ["C", 0.8333, 0.1667, 0.1823], ["Si", 1.0, 0.5, 0.2245], ["Si", 0.1667, 0.8333, 0.2245], ["Si", 0.0, 0.0, 0.2245], ["Si", 0.1667, 0.3333, 0.2245], ["Si", 0.3333, 0.6667, 0.2245], ["Si", 0.3333, 0.1667, 0.2245], ["Si", 0.5, 0.5, 0.2245], ["Si", 0.6667, 0.8333, 0.2245], ["Si", 0.5, 1.0, 0.2245], ["Si", 0.6667, 0.3333, 0.2245], ["Si", 0.8333, 0.6667, 0.2245], ["Si", 0.8333, 0.1667, 0.2245], ["C", 0.1667, 0.6667, 0.2386], ["C", 0.3333, 0.0, 0.2386], ["C", 0.1667, 0.1667, 0.2386], ["C", 0.3333, 0.5, 0.2386], ["C", 0.5, 0.8333, 0.2386], ["C", 0.5, 0.3333, 0.2386], ["C", 0.6667, 0.6667, 0.2386], ["C", 0.8333, 0.0, 0.2386], ["C", 0.6667, 0.1667, 0.2386], ["C", 0.8333, 0.5, 0.2386], ["C", 0.0, 0.8333, 0.2386], ["C", 0.0, 0.3333, 0.2386], ["H", 0.1667, 0.6667, 0.2625], ["H", 0.3333, 0.0, 0.2625], ["H", 0.1667, 0.1667, 0.2625], ["H", 0.3333, 0.5, 0.2625], ["H", 0.5, 0.8333, 0.2625], ["H", 0.5, 0.3333, 0.2625], ["H", 0.6667, 0.6667, 0.2625], ["H", 0.8333, 0.0, 0.2625], ["H", 0.6667, 0.1667, 0.2625], ["H", 0.8333, 0.5, 0.2625], ["H", 0.0, 0.8333, 0.2625], ["H", 0.0, 0.3333, 0.2625], ["O", 0.9762, 0.5093, 0.9674], ["O", 0.0384, 0.9651, 0.6986], ["O", 0.65, 0.836, 0.9641], ["O", 0.9679, 0.9396, 0.874], ["O", 0.1958, 0.1098, 0.8099], ["O", 0.3429, 0.4653, 0.7954], ["O", 0.3667, 0.7024, 0.9632], ["Si", 0.2863, 0.4511, 0.8288], ["Lu", 0.4166, 0.124, 0.7313], ["O", 0.6722, 0.3307, 0.6494], ["Si", 0.8494, 0.7744, 0.7915], ["Si", 0.8997, 0.1745, 0.7509], ["Si", 0.2745, 0.712, 0.8589], ["O", 0.0131, 0.0007, 0.9615], ["O", 0.9185, 0.1147, 0.8414], ["O", 0.825, 0.8531, 0.8199], ["O", 0.8703, 0.6407, 0.8019], ["O", 0.3609, 0.2588, 0.7016], ["O", 0.0987, 0.3844, 0.8194], ["O", 0.4536, 0.6371, 0.6942], ["O", 0.1925, 0.6329, 0.6956], ["Si", 0.3259, 0.7717, 0.7661], ["O", 0.7493, 0.0449, 0.7641], ["Si", 0.4902, 0.6635, 0.6593], ["O", 0.4622, 0.4855, 0.9622], ["O", 0.1803, 0.6332, 0.889], ["O", 0.0415, 0.1748, 0.7679], ["Si", 0.3819, 0.2042, 0.9249], ["Si", 0.6132, 0.0447, 0.7815], ["O", 0.2903, 0.8819, 0.7495], ["Si", 0.9283, 0.824, 0.6749], ["O", 0.691, 0.8778, 0.8658], ["O", 0.9016, 0.6469, 0.7408], ["O", 0.8519, 0.1864, 0.9644], ["O", 0.7514, 0.2575, 0.9192], ["O", 0.1689, 0.3146, 0.6501], ["O", 0.3032, 0.5157, 0.9159], ["Si", 0.886, 0.2378, 0.93], ["O", 0.6351, 0.806, 0.6475], ["Lu", 0.7773, 0.4027, 0.7415], ["Lu", 0.3282, 0.1651, 0.8493], ["O", 0.1959, 0.8513, 0.6447], ["O", 0.9767, 0.9599, 0.6484], ["O", 0.9112, 0.4508, 0.7013], ["O", 0.3238, 0.6035, 0.8441], ["O", 0.6552, 0.0976, 0.8734], ["O", 0.6603, 0.0906, 0.8155], ["O", 0.3614, 0.1558, 0.9603], ["Si", 0.3333, 0.9902, 0.6605], ["O", 0.4236, 0.8606, 0.8644], ["O", 0.2183, 0.0921, 0.7498], ["Si", 0.6689, 0.1893, 0.8436], ["O", 0.6762, 0.3545, 0.9652], ["O", 0.0095, 0.5174, 0.6485], ["O", 0.9279, 0.3361, 0.7619], ["Si", 0.7606, 0.6656, 0.7322], ["O", 0.9085, 0.1729, 0.7149], ["Lu", 0.0971, 0.8558, 0.7303], ["Si", 0.3123, 0.4226, 0.9432], ["O", 0.333, 0.1368, 0.6473], ["O", 0.8478, 0.5386, 0.9223], ["O", 0.3221, 0.9751, 0.6956], ["O", 0.024, 0.4002, 0.925], ["Si", 0.7084, 0.3741, 0.93], ["O", 0.2948, 0.0893, 0.8984], ["O", 0.5418, 0.8702, 0.9144], ["Si", 0.1202, 0.076, 0.7783], ["O", 0.5027, 0.5198, 0.6478], ["O", 0.6382, 0.4975, 0.7264], ["O", 0.2754, 0.2755, 0.9247], ["O", 0.3481, 0.6609, 0.7435], ["O", 0.8321, 0.1513, 0.6465], ["Si", 0.1485, 0.4776, 0.901], ["O", 0.5496, 0.2368, 0.842], ["O", 0.0851, 0.3589, 0.8739], ["O", 0.4823, 0.0007, 0.6468], ["Lu", 0.1784, 0.4355, 0.7675], ["O", 0.8307, 0.6638, 0.9667], ["Si", 0.2983, 0.5827, 0.7108], ["O", 0.9993, 0.9013, 0.7745], ["Lu", 0.7853, 0.2381, 0.6817], ["O", 0.9117, 0.125, 0.9118], ["O", 0.0165, 0.7289, 0.6867], ["O", 0.1066, 0.7802, 0.96], ["Lu", 0.0092, 0.5713, 0.8152], ["O", 0.7876, 0.7526, 0.7007], ["Si", 0.8531, 0.9424, 0.8514], ["Si", 0.9806, 0.2832, 0.8458], ["O", 0.5099, 0.9851, 0.9635], ["O", 0.6267, 0.2544, 0.7084], ["Lu", 0.143, 0.2017, 0.6911], ["O", 0.733, 0.7297, 0.7635], ["O", 0.8357, 0.6884, 0.6484], ["O", 0.3501, 0.6614, 0.645], ["O", 0.181, 0.6401, 0.7826], ["Lu", 0.5575, 0.3918, 0.6833], ["Si", 0.5817, 0.9256, 0.88], ["Si", 0.9491, 0.6302, 0.9515], ["O", 0.1766, 0.3633, 0.9657], ["Lu", 0.0526, 0.0472, 0.9157], ["O", 0.4783, 0.8762, 0.7829], ["Si", 0.0328, 0.5863, 0.6818], ["Si", 0.5148, 0.8459, 0.9496], ["O", 0.8493, 0.3257, 0.8422], ["O", 0.5854, 0.1642, 0.7648], ["O", 0.1632, 0.7358, 0.8391], ["O", 0.548, 0.3233, 0.9157], ["O", 0.3162, 0.3501, 0.8502], ["O", 0.2113, 0.4127, 0.7192]]}, "definitions": "The barrier for holes is the channel's valence edge less the insulator's, and that for electrons is the insulator's conduction edge less the channel's. By our own rule, the glass's valence edge passes over one filled level for every 20 anions, which in oxides usually puts it 0.2 to 0.7 eV under the highest, and with nitrogen can put it further. Its conduction edge passes over up to as many empty levels that are spread over fewer than ten atoms.", "run_times": ["r²SCAN and HSE06 on the channel's crystal (8 atoms): 8 s on 16 vCPUs (Intel Xeon).", "melt, quench and vibrations of the glass with PET-MAD, 6 runs (114 atoms): 1,814 to 2,369 s each on 4 vCPUs (AMD EPYC).", "r²SCAN relaxation of the glass in the DFT code, 6 runs (114 atoms): 344 to 899 s each on 16 vCPUs (Intel Xeon).", "levels of the glass in the DFT code, once with HSE06 and twice with dielectric-dependent PBE0, 6 runs (114 atoms): 477 to 920 s each on 16 vCPUs (Intel Xeon).", "melt and quench of the insulator on the channel with PET-MAD, 10 runs (277 atoms): 853 to 2,072 s each on 16 vCPUs (AMD EPYC, Intel Xeon).", "r²SCAN relaxation of the stack in the DFT code, 10 runs (373 atoms): 200 to 571 s each on 16 vCPUs (Intel Xeon)."]}